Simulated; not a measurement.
{"formula": "Rb2Sc2UTe6", "space_group": "C2/m", "property": "effective masses", "method": {"name": "r²SCAN+rVV10 without spin–orbit coupling or phonons, as the bare bands' conductivity masses, averaged over each edge's carriers at 300 K", "program": "The DFT code and BoltzTraP2 26.3.1"}, "notes": ["A carrier's mass is the harmonic mean over directions.", "The distance to the next band is the least at one k-point, among the states within 0.1 eV of the edge.", "The masses are averaged over magnetic domains.", "The moments are held in their order, which a real crystal may have lost at 300 K. Another order, even of nearly the same energy, can halve or double a heavy mass.", "Values are capped at 50 mₑ. A heavier mass is only rough, and the interpolation's noise can make it far too light.", "In reality an actinide's 5f bands are much changed by spin–orbit coupling and by correlation, which are left out, so the figures for any edge that is made of them are only a rough guide.", "The remaining notes are on the crystal's structure and ground state.", "A partly filled 5f shell has several states in r²SCAN, and a calculation can end in one that is up to 0.1 eV per atom above the lowest, with another gap and another ranking of the magnetic orders.", "The ground state's moments on uranium are the spins alone, without the orbital moments that spin–orbit coupling brings. The real moments on uranium, and their order, may be quite different, or they may vanish.", "Spin–orbit coupling, which is left out, splits the 5f bands of uranium, and may change the band gap markedly.", "With moments on an open 5f shell, the gap in r²SCAN+rVV10 was typically one to two thirds of HSE06's in our tests, both without spin–orbit coupling, which may narrow them.", "r²SCAN+rVV10 can choose the wrong magnetic order, or give one to a crystal that really has none."], "caution": "Some of these results are doubtful; see the notes after them.", "structure": {"cell": {"a": 7.44, "b": 12.834, "c": 8.924, "beta": 105.44}, "sites": [["Rb", "4g", 0, 0.1631, 0], ["Sc", "4h", 0, 0.3328, 0.5], ["U", "2c", 0, 0, 0.5], ["Te", "4i", 0.2853, 0, 0.3057], ["Te", "8j", 0.2373, 0.1707, 0.6947]], "relaxed_in": "r²SCAN+rVV10", "starting_structure": "a calculated one from the Alexandria database"}, "values": {"electron_mass_mₑ": 6.9, "electron_masses_by_direction_mₑ": {"along a": 3.7, "along b": 6.1, "normal to the ab plane": "over 50"}, "electron_density_of_states_mass_mₑ": 7.6, "effective_density_of_conduction_states_at_300_K_per_cm3": 5.3e+20, "distance_to_the_next_conduction_band_of_its_spin_eV": 0.05, "hole_mass_mₑ": 0.77, "hole_masses_by_direction_mₑ": {"along a": 0.38, "along b": 0.84, "normal to the ab plane": 19}, "hole_density_of_states_mass_mₑ": 1.2, "effective_density_of_valence_states_at_300_K_per_cm3": 3.5e+19, "distance_to_the_next_valence_band_of_its_spin_eV": 0.21}, "ground_state": {"method": "r²SCAN+rVV10", "program": "dft", "energy_above_hull_meV_per_atom": 18, "magnetic_order": "antiferromagnetic"}, "notes_on_the_results": {"notes": ["Those differ slightly, which adds to the error of any difference between the runs, and can by itself fail a check.", "Electrons: 3.71 mₑ along a, 6.12 along b and 650 normal to the ab plane, with a harmonic mean of 6.91. Their density-of-states mass, with all bands and valleys, is 7.65 mₑ. At the edge's own wavevector, the next band of its spin lies 0.17 eV higher. Among the states within 0.1 eV of the edge, that vertical distance falls to about 0.05 eV.", "The gap of these bands, 0.58 eV, is well under HSE06's, 1.57, so their edges may be other states than the real ones, or have other shapes.", "The magnetic cell is twice as large as the crystal's primitive cell. That folds the bands, so the next band can be the same one, brought from another wavevector."], "on_the_method": {"known_error": "We have no test on magnets or on bands as narrow as its electrons', whose masses depend strongly on the functional, and whose real carriers often hop as small polarons."}}, "run_times": {"this_property": ["r²SCAN+rVV10 single point with band energies, 2 runs (22 atoms, 64 k-points, bands at 37 k-points, spin-polarised): 74 s to 3.0 min each on 16 vCPUs.", "r²SCAN+rVV10 single point with band energies, 7 runs (22 atoms, 64 k-points, spin-polarised): from 4.2 min (bands at 1 k-point) to 21 min (bands at 260 k-points) on 16 vCPUs, summing to 74 min.", "BoltzTraP2, band interpolation and Boltzmann transport (22 atoms, 10 bands, 595 irreducible k-points): 21 s on 4 vCPUs (Intel Xeon).", "Together these used 21 vCPU-hours."]}}